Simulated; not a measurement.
{"formula": "RbNa2GaI4", "space_group": "P2/m", "property": "refractive index and optical absorption", "method": {"name": "r²SCAN+rVV10 by independent particles, moved to HSE06's gap, without excitons, local fields, phonons or spin–orbit coupling", "program": "dft", "known_error": "In our tests on 54 crystals with direct gaps over 1.2 eV, it missed the refractive index measured below the gap by 3% on average, while Abbe numbers were about a quarter too high, and absorption near the edge was often only half the measured."}, "notes": ["If p, d or f levels of I form a band edge, spin–orbit coupling mixes them, which can shrink the spread between polarisations.", "The onsets share the error of HSE06's gap. In our tests on 31 oxides and halides of Zn, Cd, Ga, In, Ge, Sn or Sb, HSE06's gap was nearly always narrower than the measured one, by 0.55 eV on average.", "Coordinates of k are in the reciprocal axes of the conventional cell.", "The remaining notes are on the crystal's structure and ground state.", "The gap of a halide in r²SCAN+rVV10 is typically 25 to 35% too narrow, by our tests."], "caution": "Some of these results are doubtful; see the notes after them.", "structure": {"cell": {"a": 8.121, "b": 4.673, "c": 8.285, "beta": 108.92}, "sites": [["Rb", "1a", 0, 0, 0], ["Na", "1f", 0, 0.5, 0.5], ["Na", "1g", 0.5, 0, 0.5], ["Ga", "1e", 0.5, 0.5, 0], ["I", "2m", 0.2574, 0, 0.7326], ["I", "2n", 0.272, 0.5, 0.2777]], "relaxed_in": "r²SCAN+rVV10", "starting_structure": "a calculated one from the Alexandria database"}, "values": {"refractive_index_at_long_wavelengths": 1.99, "electronic_permittivity": 3.97, "refractive_index_at_589_nm": 2.08, "refractive_index_at_589_nm_by_polarisation": {"at 7° from a": 2.06, "along b": 2.07, "nearly perpendicular to the ab plane": 2.12}, "birefringence_at_long_wavelengths": 0.047, "birefringence_at_589_nm": 0.06, "abbe_number": 15, "onset_of_direct_absorption_at_1_per_μm_eV": 3.77, "onset_above_band_gap_eV": 0.13, "onset_of_direct_absorption_at_10_per_μm_eV": 4.11, "direct_absorption_at_589_nm_per_μm": 0, "efficiency_of_an_ideal_solar_cell_0.5_μm_thick_by_direct_absorption_percent": 0.4}, "ground_state": {"method": "r²SCAN+rVV10", "program": "dft", "energy_above_hull_meV_per_atom": 79, "magnetic_order": "none"}, "notes_on_the_results": {"notes": ["Every transition is moved up by 0.39 eV, which makes the least direct gap 3.71 eV, as in HSE06. The band gap in HSE06 is 3.64 eV, and without phonons nothing is absorbed between the two.", "The transition across r²SCAN+rVV10's least direct gap, at the zone-boundary point k = (0, 0, 0.5), is allowed: its Kane energy 2|p|²/m is 1.92 eV, as a mean over polarisations.", "Some polarisation reaches 1 per μm at 3.71 eV, and at 4.05 eV all of them do, a spread of 0.34 eV. The first polarisation lies nearly perpendicular to the ab plane and the last along b, 90° apart.", "Up to 11 eV, the mean ε₂, smoothed by 0.1 eV, has peaks of 7.1 at 4.9 eV and 4.7 at 7.5 eV.", "Spin–orbit coupling, which is left out, narrows the least direct gap by 0.12 eV, and may move the onsets by as much."]}, "run_times": {"this_property": ["HSE06 single point with band energies (8 atoms, 16 k-points, bands at 5 k-points): 22 s on 16 vCPUs (Intel Xeon).", "r²SCAN+rVV10 single point with independent-particle optics (8 atoms, 54 k-points, 105 bands, k·p interpolation between the k-points): 92 s on 4 vCPUs (Intel Xeon).", "r²SCAN+rVV10 single point with independent-particle optics (8 atoms, 54 k-points, 1 k-point for the optics, 21 empty bands): 47 s on 4 vCPUs (Intel Xeon).", "Together these used 15 vCPU-minutes."]}}